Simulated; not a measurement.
{"formula": "ScMn2Pt9", "space_group": "P4/mmm", "property": "Bader charges", "method": {"name": "r²SCAN, with Bader's analysis of the density", "program": "our DFT code", "known_error": "In our tests on over 100 crystals, our DFT code's and VASP's mean charges of an element differed by 0.01 e in the median, and by about 0.3 e at most, in perchlorates, where our DFT code's match a calculation with all the electrons."}, "notes": ["Sites are numbered by element in the order of the structure's list, and are given only where an element's atoms differ by 0.05 e or more.", "A Bader charge is not an oxidation state: in a salt it's usually smaller, and in an alloy it also counts how the atoms share the space.", "Our own script averages the atoms' charges, and gives any maximum of the density on a bond between two like atoms of a non-metal or metalloid to those atoms.", "Electrons between the atoms, as in an electride, count as an atom's unless the density has a maximum there.", "The values leave out spin–orbit coupling.", "The remaining notes are on the crystal's structure and ground state.", "r²SCAN can give a metal moments that are too large, or that the real one lacks, and can choose the wrong order."], "caution": "The crystal's structure or ground state is in some doubt; see the notes after the results.", "values": {"mean_charges_e": {"Sc": 1.72, "Mn": 1.12, "Pt": -0.44}, "charges_of_unlike_sites_e": {"Pt1": -0.56, "Pt2": -0.39, "Pt3": -0.38, "Pt4": -0.47}, "mean_basin_volumes_Å3": {"Sc": 9.0, "Mn": 9.6, "Pt": 17.2}}, "structure": {"cell": {"a": 3.934, "c": 11.802}, "sites": [["Sc", "1a", 0, 0, 0], ["Mn", "2g", 0, 0, 0.3365], ["Pt", "1c", 0.5, 0.5, 0], ["Pt", "2e", 0, 0.5, 0.5], ["Pt", "2h", 0.5, 0.5, 0.3349], ["Pt", "4i", 0, 0.5, 0.1704]], "relaxed_in": "r²SCAN", "starting_structure": "a calculated one from the Alexandria database"}, "ground_state": {"method": "r²SCAN", "program": "our DFT code", "energy_above_hull_meV_per_atom": 5, "magnetic_order": "ferromagnetic", "kind_of_order_is_decided_in_this_method": false}, "notes_on_the_results": {"notes": ["The remaining notes are on the crystal's structure and ground state.", "The magnetic order is undecided, since the lowest states are too close to rank with confidence."]}, "run_times": {"this_property": ["Our DFT code, r²SCAN single point with Bader charges (12 atoms, 648 k-points, spin-polarised): 41 s on 16 vCPUs (AMD EPYC)."]}}